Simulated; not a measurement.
{"formula": "Mg5Ga3", "space_group": "I4/mcm", "property": "relaxed structure and formation energy", "method": {"name": "r²SCAN", "program": "dft", "known_error": "On alloys and other crystals with few anions or none in our tests, it missed measured formation enthalpies by 0.05 eV per atom and volumes by 1.5% on average. Its competing phases and elements may have used any of our builds. Put on one zero, their energies agreed within 0.13 meV per atom in nine of ten, but about one magnetic run in fifty ended in another state."}, "notes": ["A learned potential took the relaxation's first steps, and DFT finished it. No distortion of lower symmetry was looked for, except any that an order of spins or orbitals brings, so the crystal may be unstable against one.", "The hull is built from a list of measured and predicted phases of these elements, in the same method. Most of those were relaxed by a learned potential and then loosely by DFT, which in a few left the potential's cell as it was.", "The states at the Fermi level are averaged over about 0.1 eV.", "A label such as Mg1 counts that element's sites, in the structure's order.", "The formation energy is relative to hcp Mg and α-Ga.", "Our list of phases has no other structure of this formula, so none was compared."], "values": {"formation_energy_eV_per_atom": -0.13, "energy_above_hull_meV_per_atom": 29, "cohesive_energy_eV_per_atom": 2.26, "band_gap_eV": 0.0, "states_at_fermi_level_per_eV_per_atom": 0.33, "unenhanced_sommerfeld_coefficient_mJ_per_K2_per_mol_of_atoms": 0.78, "density_g_per_cm3": 3.42, "volume_Å3_per_atom": 20.08, "magnetic_order": "none", "dimensions_of_bonding": 3, "is_polar": false, "nearest_neighbours_Å": {"Ga–Ga": 2.52, "Mg–Ga": 2.74}, "neighbours": {"Mg1": "6 Ga (4 at 2.74 and 2 at 3.30 Å) and 8 Mg at 3.27 Å", "Mg2": "5 Ga (1 at 2.83, 2 at 2.88 and 2 at 2.91 Å) and 6 Mg at 3.08 to 3.53 Å", "Ga1": "10 Mg (8 at 2.91 and 2 at 3.30 Å)", "Ga2": "1 Ga at 2.52 Å and 8 Mg (2 at 2.74, 2 at 2.83 and 4 at 2.88 Å)"}, "lowest_mixture_of_other_formulas": [{"formula": "Mg2Ga", "space_group": "P-62c", "share_of_atoms": 0.75, "formation_energy_eV_per_atom": -0.154, "structure_is_from": "the Materials Project"}, {"formula": "MgGa", "space_group": "Cmcm", "share_of_atoms": 0.25, "formation_energy_eV_per_atom": -0.173, "structure_is_by_analogy": true}], "energy_above_that_mixture_meV_per_atom": 29}, "structure": {"cell": {"a": 6.972, "c": 13.219}, "sites": [["Mg", "4c", 0, 0, 0], ["Mg", "16l", 0.1684, 0.6684, 0.1505], ["Ga", "4a", 0, 0, 0.25], ["Ga", "8h", 0.3722, 0.8722, 0]], "relaxed_in": "r²SCAN", "before_relaxation": {"source": "a guess, made by putting other elements into another crystal's structure, and relaxing or resizing it with learned potentials", "space_group": "I4/mcm", "cell": {"a": 7.009, "c": 13.069}, "sites": [["Mg", "4c", 0, 0, 0], ["Mg", "16l", 0.1691, 0.6691, 0.1491], ["Ga", "4a", 0, 0, 0.25], ["Ga", "8h", 0.3733, 0.8733, 0]]}}, "notes_on_the_results": {"notes": ["The relaxed crystal is itself among the listed phases, one built by analogy with a form of Ca₅Ga₃.", "No moments survive from a start with parallel spins."]}, "run_times": {"relaxation_and_ground_state": ["The learned potential PET-MAD, first guess at the structure, which DFT may not use (16 atoms): 14 s on 4 vCPUs (AMD EPYC).", "r²SCAN single point, 4 runs (16 atoms): from 10 s (5×5×5 k-mesh, light settings) to 19 s (5×5×5 k-mesh, spin-polarised, light settings) on 4 vCPUs (Intel Xeon), summing to 63 s.", "r²SCAN relaxation (16 atoms, 147 k-points, 5 steps): 11 s on 16 vCPUs (AMD EPYC).", "r²SCAN single point with band energies (16 atoms, 147 k-points, bands at 90 k-points): 9 s on 16 vCPUs (AMD EPYC).", "Together these used 10 vCPU-minutes."]}}